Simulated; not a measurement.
{"formula": "Sr2Au3ZnSb4", "space_group": "P-4m2", "property": "Bader charges", "method": {"name": "r²SCAN+rVV10, with Bader's analysis of the density", "program": "our DFT code", "known_error": "In our tests on over 100 crystals, our DFT code's and VASP's mean charges of an element differed by 0.01 e in the median, and by about 0.3 e at most, in perchlorates, where our DFT code's match a calculation with all the electrons."}, "notes": ["Sites are numbered by element in the order of the structure's list, and are given only where an element's atoms differ by 0.05 e or more.", "A Bader charge is not an oxidation state: in a salt it's usually smaller, and in an alloy it also counts how the atoms share the space.", "Our own script averages the atoms' charges, and gives any maximum of the density on a bond between two like atoms of a non-metal or metalloid to those atoms.", "Electrons between the atoms, as in an electride, count as an atom's unless the density has a maximum there.", "The values leave out spin–orbit coupling."], "structure": {"cell": {"a": 4.725, "c": 11.363}, "sites": [["Sr", "2g", 0, 0.5, 0.2439], ["Au", "1a", 0, 0, 0], ["Au", "2g", 0, 0.5, 0.6388], ["Zn", "1b", 0.5, 0.5, 0], ["Sb", "1c", 0.5, 0.5, 0.5], ["Sb", "1d", 0, 0, 0.5], ["Sb", "2g", 0, 0.5, 0.8713]], "relaxed_in": "r²SCAN+rVV10", "starting_structure": "a calculated one from the Alexandria database"}, "values": {"mean_charges_e": {"Sr": 1.48, "Au": -0.84, "Zn": 0.23, "Sb": -0.17}, "charges_of_unlike_sites_e": {"Au1": -0.76, "Au2": -0.88, "Sb1": 0.02, "Sb2": 0.02, "Sb3": -0.35}, "mean_basin_volumes_Å3": {"Sr": 20.6, "Au": 27.2, "Zn": 17.8, "Sb": 28.3}}, "ground_state": {"method": "r²SCAN+rVV10", "program": "our DFT code", "energy_above_hull_meV_per_atom": 103, "magnetic_order": "none"}, "run_times": {"this_property": ["Our DFT code, r²SCAN+rVV10 single point with Bader charges (10 atoms, 384 k-points): 42 s on 4 vCPUs (AMD EPYC)."]}}